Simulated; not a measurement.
{"formula": "K3Mo10O30", "space_group": "C2/m", "property": "relaxed structure and ground state", "method": {"name": "optB88-vdW", "program": "VASP 6.6.1", "in_general": "The crystal is relaxed with density functional theory in VASP, a plane-wave PAW code, using optB88-vdW, a nonlocal van der Waals functional, with spin. DFT starts from a learned potential's guess (PET-MAD or PET-OMat) where that lies near the starting structure, and from the starting structure too where the guess goes far. A few collinear magnetic orders are tried wherever a moment survives, and the relaxation keeps the starting symmetry unless such an order lowers it. All this is at 0 K, for perfectly ordered crystals, without zero-point energy, spin–orbit coupling or a Hubbard U. VASP gives the energies, forces and stresses, and our own optimiser moves the atoms and the cell, with the stress corrected for the finite cutoff."}, "structure": {"cell": {"a": 18.325, "b": 7.579, "c": 9.938, "beta": 117.84}, "sites": [["K", "2a", 0, 0, 0], ["K", "4i", 0.3144, 0, 0.7811], ["Mo", "4i", 0.273, 0, 0.3269], ["Mo", "8j", 0.0802, 0.2452, 0.4557], ["Mo", "8j", 0.1377, 0.2508, 0.8468], ["O", "4e", 0.25, 0.25, 0], ["O", "4i", 0.0805, 0, 0.487], ["O", "4i", 0.141, 0, 0.8313], ["O", "4i", 0.18, 0, 0.1642], ["O", "4i", 0.2492, 0, 0.4756], ["O", "4i", 0.3446, 0, 0.1886], ["O", "4i", 0.4123, 0, 0.5092], ["O", "8j", 0.0376, 0.2533, 0.6469], ["O", "8j", 0.0876, 0.2823, 0.9525], ["O", "8j", 0.1013, 0.2471, 0.3058], ["O", "8j", 0.1861, 0.2575, 0.6595]], "relaxed_in": "optB88-vdW", "starting_structure": "a measured one from the Crystallography Open Database", "before_relaxation": {"space_group": "C2/m", "cell": {"a": 18.255, "b": 7.564, "c": 9.894, "beta": 117.6}, "sites": [["K", "2a", 0, 0, 0], ["K", "4i", 0.3118, 0, 0.7803], ["Mo", "4i", 0.2741, 0, 0.3264], ["Mo", "8j", 0.0795, 0.2446, 0.4572], ["Mo", "8j", 0.1385, 0.2501, 0.8463], ["O", "4e", 0.25, 0.25, 0], ["O", "4i", 0.0801, 0, 0.4891], ["O", "4i", 0.1412, 0, 0.8305], ["O", "4i", 0.1809, 0, 0.1633], ["O", "4i", 0.2502, 0, 0.474], ["O", "4i", 0.3437, 0, 0.187], ["O", "4i", 0.4109, 0, 0.5067], ["O", "8j", 0.0379, 0.254, 0.6459], ["O", "8j", 0.0884, 0.2821, 0.9508], ["O", "8j", 0.1014, 0.2444, 0.3085], ["O", "8j", 0.1853, 0.2578, 0.661]]}}, "values": {"volume_Å3_per_atom": 14.19, "density_g_per_cm3": 4.24, "formation_energy_eV_per_atom": -2.236, "band_gap_eV": 0.0, "magnetic_order": "none"}, "measured": ["Measured at an unlisted temperature: a = 18.255 Å, b = 7.564 Å, c = 9.894 Å and β = 117.60° (Zeitschrift für Kristallographie 149, 127, 1979; COD 8103530). The relaxed volume is 0.8% larger. In the measured cell, the relaxed fractional coordinates put every atom within 0.05 Å of its measured place."], "notes_on_the_results": {"notes": ["Relaxed K₃Mo₁₀O₃₀: space group C2/m, 43 atoms in the primitive cell, 14.19 Å³ per atom, 4.24 g/cm³", "Neighbours: K1 has 10 O (4 at 2.84, 2 at 2.92 and 4 at 3.31 Å) [2 more O at 3.68 Å]. K2 has 10 O (7 at 2.69 to 2.92 and 3 at 3.44 to 3.48 Å) [5 more O at 3.82 to 3.90 Å]. Mo1 has 6 O (2 at 1.72, 2 at 1.97 and 2 at 2.30 to 2.34 Å, the nearest two 106° apart) [MoO₆ octahedron, uneven bonds, angles 73 to 106°]. Mo2 and Mo3 have 6 O (5 at 1.70 to 2.05 and 1 at 2.37 to 2.41 Å) [MoO₆ octahedron, uneven bonds, angles 72 to 111°]. O1 has 2 Mo at 1.90 Å (180° apart) and 2 K at 3.48 Å. O2 has 2 Mo at 1.88 Å (161° apart). O3 has 2 Mo at 1.91 Å (169° apart) and 1 K at 3.44 Å. O4 and O5 have 1 Mo at 1.72 Å and 1 K at 2.69 to 2.92 Å. O6, O7 and O8 have 3 Mo (2 at 1.91 to 1.98 and 1 at 2.30 to 2.37 Å, the nearest two 145 to 162° apart). O9 has 1 Mo at 1.70 Å and 2 K at 2.84 and 2.92 Å. O10 has 1 Mo at 1.71 Å and 2 K at 2.84 and 3.31 Å. O11 has 3 Mo (1 at 1.97, 1 at 2.05 and 1 at 2.41 Å, the nearest two 105° apart) and 1 K at 2.85 Å. The shortest Mo–Mo distance is 3.20 Å and K–Mo 3.87 Å.", "Formation energy: −2.236 eV per atom, from bcc K (space group Im-3m), bcc Mo (space group Im-3m) and O₂ molecules.", "Magnetism: no moments. No lower state came from starting with parallel or opposed spins.", "Band gap (optB88-vdW): none, so it is a metal. Its Fermi level lies about 1.2 eV above a gap of about 0.7 eV, with 3 electrons between them for every 43 atoms. The density of states at the Fermi level, averaged over about 0.1 eV, is 0.09 per eV per atom."]}, "run_times": {"this_calculation": ["The learned potential PET-MAD, first guess at the structure, which DFT may not use (43 atoms): 21 s on 4 vCPUs (AMD EPYC).", "VASP, optB88-vdW single point, 10 runs (43 atoms): from 4.9 min (30 k-points, light settings) to 18 min (100 k-points) on 32 vCPUs, summing to 82 min.", "The learned potential PET-OMat, finite-difference Hessian to precondition DFT's relaxation (43 atoms): 16 s on 4 vCPUs (AMD EPYC).", "VASP, optB88-vdW relaxation (43 atoms, 36 k-points, 5 steps): 37 min on 32 vCPUs (AMD EPYC).", "VASP, optB88-vdW single point with band energies (43 atoms, 100 k-points, bands at 79 k-points): 44 min on 32 vCPUs (AMD EPYC).", "Together these used 88 vCPU-hours."]}}